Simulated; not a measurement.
{"material": "amorphous Sr₀.₆Ta₀.₄O₁.₆ on 4H-SiC", "family": "amorphous insulators on GaN and silicon carbide", "design": {"channel": "4H-SiC", "host": "Sr", "guest": "Ta", "share": 0.4, "nitrogen": 0}, "what": "one periodic stack of amorphous Sr₀.₆Ta₀.₄O₁.₆ and 4H-SiC(0001), with two interfaces", "formula": "Sr21Ta14C120H24O68Si120", "method": "Quenched from the melt with the learned potential PET-MAD, and partly relaxed in r²SCAN with the channel's inner planes held. The barriers use this stack's line-up, HSE06 edges for the channel, and dielectric-dependent PBE0 edges for the vibrating glass. The channel is two mirrored halves, whose backs are capped with hydrogen and face each other across a gap.", "check_against_measurements": {"summary": "Barriers for holes were compared with 18 photoemission values from three groups, mostly of simple oxides on GaN. A change of insulator within one group's values was 0.63 eV off, against 1.03 eV for predicting no change, but among the metal oxides alone it was hardly better than predicting no change. Barriers for electrons failed the same check (1.6 eV off, no better than no change), and oxynitrides, the interface's own dipole and the other properties are unchecked.", "properties": {"barrier for holes": {"bar": "missed, with an error in a change of 0.63 eV, where 0.5 was allowed and predicting no change gives 1.03", "least_change_taken_as_resolved": "0.65 eV"}}, "failed": {"barrier for electrons": "an error in a change of 1.63 eV, against a bar of 0.50 and 1.60 for predicting no change"}}, "known_limit": "Against 12 measured cases on GaN and SiC, ten of this method's conduction edges were within about 0.8 eV, as often high as low. MgO's was about 3 eV too low, and that of an oxide of Al and Ti 1.5 eV too high. So a change in the barrier for electrons between insulators was no better than predicting none.", "caveats": ["By our own rule, a cell is partly crystallised if its cations' strongest Bragg peak is over half a perfect crystal's. Glassy ones have 0.15 to 0.4 of it, and some lie between.", "The hybrid's gaps of these glasses can miss those of real films by about 2 eV either way. Silica's is 9.9 eV against a measured 8.9 (Afanas'ev and Stesmans, 2000), and MgO's barriers on GaN are 2.3 eV for holes and 0.1 for electrons, against a measured 1.2 and 2.8 (Supardan and colleagues, 2019)."], "quench_ps": 13.8, "partly_crystallised": false, "strongest_bragg_peak_of_the_cations": 0.216, "barriers_ev": {"electrons": 0.149, "holes": 2.874}, "r2scan_gap_at_one_k_point_ev": 1.976, "largest_force_left_ev_angstrom": 0.451, "structure_from_learned_potential": {"lattice_angstrom": [[9.228, 5.328, 0.0], [-9.228, 5.328, 0.0], [0.0, 0.0, 46.674]], "sites_fractional": [["Si", 0.9979, 0.5018, 0.5851], ["Si", 0.1641, 0.8311, 0.5864], ["Si", 0.0058, 0.9968, 0.5883], ["Si", 0.1633, 0.3333, 0.5866], ["Si", 0.3306, 0.6618, 0.5881], ["Si", 0.332, 0.1682, 0.5852], ["Si", 0.498, 0.4973, 0.5869], ["Si", 0.6642, 0.8294, 0.5886], ["Si", 0.4954, 0.997, 0.5901], ["Si", 0.663, 0.3284, 0.5878], ["Si", 0.8279, 0.6628, 0.5876], ["Si", 0.8342, 0.1668, 0.5881], ["C", 0.1662, 0.6663, 0.5732], ["C", 0.3317, 0.9993, 0.5737], ["C", 0.1639, 0.1668, 0.5732], ["C", 0.3316, 0.4961, 0.5735], ["C", 0.4996, 0.8323, 0.575], ["C", 0.5007, 0.333, 0.5734], ["C", 0.6639, 0.6652, 0.5737], ["C", 0.8345, 0.9979, 0.5762], ["C", 0.6654, 0.1632, 0.5751], ["C", 0.8282, 0.4971, 0.5738], ["C", 0.9959, 0.8284, 0.5735], ["C", 0.9975, 0.3329, 0.5732], ["Si", 0.167, 0.667, 0.5331], ["Si", 0.3334, 0.9996, 0.5334], ["Si", 0.1658, 0.1666, 0.533], ["Si", 0.3331, 0.4993, 0.5332], ["Si", 0.5001, 0.8334, 0.5341], ["Si", 0.5005, 0.3335, 0.533], ["Si", 0.666, 0.6668, 0.5333], ["Si", 0.8333, 0.9994, 0.5342], ["Si", 0.6662, 0.1657, 0.534], ["Si", 0.832, 0.4995, 0.5332], ["Si", 0.999, 0.8324, 0.5333], ["Si", 0.9995, 0.333, 0.533], ["C", 0.1667, 0.5, 0.5198], ["C", 0.3333, 0.8333, 0.5198], ["C", 0.1667, 1.0, 0.5198], ["C", 0.3333, 0.3333, 0.5198], ["C", 0.5, 0.6667, 0.5198], ["C", 0.5, 0.1667, 0.5198], ["C", 0.6667, 0.5, 0.5198], ["C", 0.8333, 0.8333, 0.5198], ["C", 0.6667, 1.0, 0.5198], ["C", 0.8333, 0.3333, 0.5198], ["C", 0.0, 0.6667, 0.5198], ["C", 0.0, 0.1667, 0.5198], ["Si", 0.1667, 0.5, 0.4792], ["Si", 0.3333, 0.8333, 0.4792], ["Si", 0.1667, 1.0, 0.4792], ["Si", 0.3333, 0.3333, 0.4792], ["Si", 0.5, 0.6667, 0.4792], ["Si", 0.5, 0.1667, 0.4792], ["Si", 0.6667, 0.5, 0.4792], ["Si", 0.8333, 0.8333, 0.4792], ["Si", 0.6667, 1.0, 0.4792], ["Si", 0.8333, 0.3333, 0.4792], ["Si", 0.0, 0.6667, 0.4792], ["Si", 0.0, 0.1667, 0.4792], ["C", 0.1667, 0.6667, 0.4657], ["C", 0.3333, 0.0, 0.4657], ["C", 0.1667, 0.1667, 0.4657], ["C", 0.3333, 0.5, 0.4657], ["C", 0.5, 0.8333, 0.4657], ["C", 0.5, 0.3333, 0.4657], ["C", 0.6667, 0.6667, 0.4657], ["C", 0.8333, 0.0, 0.4657], ["C", 0.6667, 0.1667, 0.4657], ["C", 0.8333, 0.5, 0.4657], ["C", 0.0, 0.8333, 0.4657], ["C", 0.0, 0.3333, 0.4657], ["Si", 0.1667, 0.6667, 0.4253], ["Si", 0.3333, 0.0, 0.4253], ["Si", 0.1667, 0.1667, 0.4253], ["Si", 0.3333, 0.5, 0.4253], ["Si", 0.5, 0.8333, 0.4253], ["Si", 0.5, 0.3333, 0.4253], ["Si", 0.6667, 0.6667, 0.4253], ["Si", 0.8333, 0.0, 0.4253], ["Si", 0.6667, 0.1667, 0.4253], ["Si", 0.8333, 0.5, 0.4253], ["Si", 0.0, 0.8333, 0.4253], ["Si", 0.0, 0.3333, 0.4253], ["C", 1.0, 0.5, 0.4119], ["C", 0.1667, 0.8333, 0.4119], ["C", 0.0, 0.0, 0.4119], ["C", 0.1667, 0.3333, 0.4119], ["C", 0.3333, 0.6667, 0.4119], ["C", 0.3333, 0.1667, 0.4119], ["C", 0.5, 0.5, 0.4119], ["C", 0.6667, 0.8333, 0.4119], ["C", 0.5, 1.0, 0.4119], ["C", 0.6667, 0.3333, 0.4119], ["C", 0.8333, 0.6667, 0.4119], ["C", 0.8333, 0.1667, 0.4119], ["Si", 1.0, 0.5, 0.3714], ["Si", 0.1667, 0.8333, 0.3714], ["Si", 0.0, 0.0, 0.3714], ["Si", 0.1667, 0.3333, 0.3714], ["Si", 0.3333, 0.6667, 0.3714], ["Si", 0.3333, 0.1667, 0.3714], ["Si", 0.5, 0.5, 0.3714], ["Si", 0.6667, 0.8333, 0.3714], ["Si", 0.5, 1.0, 0.3714], ["Si", 0.6667, 0.3333, 0.3714], ["Si", 0.8333, 0.6667, 0.3714], ["Si", 0.8333, 0.1667, 0.3714], ["C", 0.1667, 0.6667, 0.3578], ["C", 0.3333, 0.0, 0.3578], ["C", 0.1667, 0.1667, 0.3578], ["C", 0.3333, 0.5, 0.3578], ["C", 0.5, 0.8333, 0.3578], ["C", 0.5, 0.3333, 0.3578], ["C", 0.6667, 0.6667, 0.3578], ["C", 0.8333, 0.0, 0.3578], ["C", 0.6667, 0.1667, 0.3578], ["C", 0.8333, 0.5, 0.3578], ["C", 0.0, 0.8333, 0.3578], ["C", 0.0, 0.3333, 0.3578], ["H", 0.1667, 0.6667, 0.3349], ["H", 0.3333, 0.0, 0.3349], ["H", 0.1667, 0.1667, 0.3349], ["H", 0.3333, 0.5, 0.3349], ["H", 0.5, 0.8333, 0.3349], ["H", 0.5, 0.3333, 0.3349], ["H", 0.6667, 0.6667, 0.3349], ["H", 0.8333, 0.0, 0.3349], ["H", 0.6667, 0.1667, 0.3349], ["H", 0.8333, 0.5, 0.3349], ["H", 0.0, 0.8333, 0.3349], ["H", 0.0, 0.3333, 0.3349], ["Si", 0.0053, 0.5128, 0.0002], ["Si", 0.1684, 0.8354, 0.0126], ["Si", 0.9986, 0.0044, 0.9974], ["Si", 0.1679, 0.3402, 0.9994], ["Si", 0.337, 0.6712, 0.0012], ["Si", 0.3247, 0.1635, 0.9985], ["Si", 0.4961, 0.5017, 0.9973], ["Si", 0.6678, 0.8385, 0.9977], ["Si", 0.4934, 0.9992, 0.999], ["Si", 0.664, 0.3343, 0.9987], ["Si", 0.8345, 0.6653, 0.9972], ["Si", 0.8328, 0.1718, 0.9976], ["C", 0.1724, 0.6703, 0.016], ["C", 0.3333, 0.0048, 0.0152], ["C", 0.163, 0.1695, 0.0126], ["C", 0.3343, 0.5031, 0.0136], ["C", 0.5016, 0.8369, 0.0133], ["C", 0.4948, 0.3333, 0.0117], ["C", 0.6672, 0.668, 0.0111], ["C", 0.834, 0.004, 0.0122], ["C", 0.6638, 0.1667, 0.0123], ["C", 0.8324, 0.5018, 0.0132], ["C", 0.9995, 0.8353, 0.0126], ["C", 0.0003, 0.3394, 0.0124], ["Si", 0.1678, 0.6657, 0.0559], ["Si", 0.3352, 0.0026, 0.0554], ["Si", 0.1658, 0.1678, 0.0532], ["Si", 0.3342, 0.5002, 0.0538], ["Si", 0.5014, 0.8343, 0.0536], ["Si", 0.499, 0.3339, 0.0528], ["Si", 0.6662, 0.6661, 0.0525], ["Si", 0.8335, 0.0013, 0.0529], ["Si", 0.6668, 0.1666, 0.053], ["Si", 0.8321, 0.4996, 0.0534], ["Si", 0.9979, 0.8337, 0.0545], ["Si", 0.9993, 0.3335, 0.0532], ["C", 0.1667, 0.5, 0.0673], ["C", 0.3333, 0.8333, 0.0673], ["C", 0.1667, 1.0, 0.0673], ["C", 0.3333, 0.3333, 0.0673], ["C", 0.5, 0.6667, 0.0673], ["C", 0.5, 0.1667, 0.0673], ["C", 0.6667, 0.5, 0.0673], ["C", 0.8333, 0.8333, 0.0673], ["C", 0.6667, 1.0, 0.0673], ["C", 0.8333, 0.3333, 0.0673], ["C", 0.0, 0.6667, 0.0673], ["C", 0.0, 0.1667, 0.0673], ["Si", 0.1667, 0.5, 0.1079], ["Si", 0.3333, 0.8333, 0.1079], ["Si", 0.1667, 1.0, 0.1079], ["Si", 0.3333, 0.3333, 0.1079], ["Si", 0.5, 0.6667, 0.1079], ["Si", 0.5, 0.1667, 0.1079], ["Si", 0.6667, 0.5, 0.1079], ["Si", 0.8333, 0.8333, 0.1079], ["Si", 0.6667, 1.0, 0.1079], ["Si", 0.8333, 0.3333, 0.1079], ["Si", 0.0, 0.6667, 0.1079], ["Si", 0.0, 0.1667, 0.1079], ["C", 0.1667, 0.6667, 0.1214], ["C", 0.3333, 0.0, 0.1214], ["C", 0.1667, 0.1667, 0.1214], ["C", 0.3333, 0.5, 0.1214], ["C", 0.5, 0.8333, 0.1214], ["C", 0.5, 0.3333, 0.1214], ["C", 0.6667, 0.6667, 0.1214], ["C", 0.8333, 0.0, 0.1214], ["C", 0.6667, 0.1667, 0.1214], ["C", 0.8333, 0.5, 0.1214], ["C", 0.0, 0.8333, 0.1214], ["C", 0.0, 0.3333, 0.1214], ["Si", 0.1667, 0.6667, 0.1618], ["Si", 0.3333, 0.0, 0.1618], ["Si", 0.1667, 0.1667, 0.1618], ["Si", 0.3333, 0.5, 0.1618], ["Si", 0.5, 0.8333, 0.1618], ["Si", 0.5, 0.3333, 0.1618], ["Si", 0.6667, 0.6667, 0.1618], ["Si", 0.8333, 0.0, 0.1618], ["Si", 0.6667, 0.1667, 0.1618], ["Si", 0.8333, 0.5, 0.1618], ["Si", 0.0, 0.8333, 0.1618], ["Si", 0.0, 0.3333, 0.1618], ["C", 1.0, 0.5, 0.1752], ["C", 0.1667, 0.8333, 0.1752], ["C", 0.0, 0.0, 0.1752], ["C", 0.1667, 0.3333, 0.1752], ["C", 0.3333, 0.6667, 0.1752], ["C", 0.3333, 0.1667, 0.1752], ["C", 0.5, 0.5, 0.1752], ["C", 0.6667, 0.8333, 0.1752], ["C", 0.5, 1.0, 0.1752], ["C", 0.6667, 0.3333, 0.1752], ["C", 0.8333, 0.6667, 0.1752], ["C", 0.8333, 0.1667, 0.1752], ["Si", 1.0, 0.5, 0.2158], ["Si", 0.1667, 0.8333, 0.2158], ["Si", 0.0, 0.0, 0.2158], ["Si", 0.1667, 0.3333, 0.2158], ["Si", 0.3333, 0.6667, 0.2158], ["Si", 0.3333, 0.1667, 0.2158], ["Si", 0.5, 0.5, 0.2158], ["Si", 0.6667, 0.8333, 0.2158], ["Si", 0.5, 1.0, 0.2158], ["Si", 0.6667, 0.3333, 0.2158], ["Si", 0.8333, 0.6667, 0.2158], ["Si", 0.8333, 0.1667, 0.2158], ["C", 0.1667, 0.6667, 0.2293], ["C", 0.3333, 0.0, 0.2293], ["C", 0.1667, 0.1667, 0.2293], ["C", 0.3333, 0.5, 0.2293], ["C", 0.5, 0.8333, 0.2293], ["C", 0.5, 0.3333, 0.2293], ["C", 0.6667, 0.6667, 0.2293], ["C", 0.8333, 0.0, 0.2293], ["C", 0.6667, 0.1667, 0.2293], ["C", 0.8333, 0.5, 0.2293], ["C", 0.0, 0.8333, 0.2293], ["C", 0.0, 0.3333, 0.2293], ["H", 0.1667, 0.6667, 0.2522], ["H", 0.3333, 0.0, 0.2522], ["H", 0.1667, 0.1667, 0.2522], ["H", 0.3333, 0.5, 0.2522], ["H", 0.5, 0.8333, 0.2522], ["H", 0.5, 0.3333, 0.2522], ["H", 0.6667, 0.6667, 0.2522], ["H", 0.8333, 0.0, 0.2522], ["H", 0.6667, 0.1667, 0.2522], ["H", 0.8333, 0.5, 0.2522], ["H", 0.0, 0.8333, 0.2522], ["H", 0.0, 0.3333, 0.2522], ["O", 0.1554, 0.575, 0.816], ["O", 0.1264, 0.2702, 0.8493], ["Sr", 0.7341, 0.5752, 0.8501], ["Sr", 0.7404, 0.4154, 0.7459], ["O", 0.9929, 0.7348, 0.8324], ["Sr", 0.0992, 0.0311, 0.8267], ["O", 0.4794, 0.5027, 0.9616], ["O", 0.7987, 0.1891, 0.9012], ["O", 0.8783, 0.4839, 0.7897], ["O", 0.8928, 0.4167, 0.8597], ["O", 0.7597, 0.9865, 0.7087], ["Ta", 0.0422, 0.6515, 0.8026], ["O", 0.7981, 0.8388, 0.7579], ["O", 0.8551, 0.1838, 0.6238], ["Ta", 0.0017, 0.3609, 0.6451], ["O", 0.0371, 0.5639, 0.9676], ["O", 0.6691, 0.8146, 0.6249], ["O", 0.3251, 0.1768, 0.62], ["O", 0.8101, 0.653, 0.6227], ["O", 0.1531, 0.7879, 0.7749], ["Ta", 0.6606, 0.0715, 0.7248], ["Sr", 0.4943, 0.0079, 0.8043], ["O", 0.6583, 0.1743, 0.8404], ["Sr", 0.2939, 0.7165, 0.7469], ["Sr", 0.6836, 0.6837, 0.9317], ["O", 0.5503, 0.8118, 0.8309], ["O", 0.2229, 0.1803, 0.7334], ["O", 0.4589, 0.4032, 0.8457], ["Sr", 0.9664, 0.0949, 0.748], ["O", 0.14, 0.4958, 0.9165], ["Sr", 0.8713, 0.4129, 0.9361], ["O", 0.3004, 0.1297, 0.9647], ["O", 0.0291, 0.268, 0.6786], ["O", 0.4558, 0.9844, 0.9655], ["O", 0.6515, 0.3174, 0.6233], ["Sr", 0.8908, 0.0123, 0.6612], ["Ta", 0.7003, 0.8327, 0.7914], ["O", 0.1453, 0.0814, 0.6729], ["O", 0.1796, 0.8556, 0.8976], ["O", 0.4453, 0.1609, 0.7661], ["Ta", 0.6269, 0.292, 0.6635], ["O", 0.2478, 0.2702, 0.7925], ["Sr", 0.9754, 0.6581, 0.6628], ["Sr", 0.9157, 0.2798, 0.8198], ["O", 0.4232, 0.1589, 0.6664], ["O", 0.2192, 0.8746, 0.6739], ["Sr", 0.3957, 0.7996, 0.6587], ["O", 0.4996, 0.6313, 0.6735], ["Sr", 0.1356, 0.6121, 0.8714], ["Ta", 0.7172, 0.2667, 0.8766], ["Ta", 0.5059, 0.7424, 0.869], ["O", 0.2663, 0.1399, 0.8757], ["Ta", 0.6502, 0.6531, 0.6489], ["Sr", 0.4733, 0.2865, 0.9321], ["Sr", 0.3851, 0.5405, 0.8084], ["O", 0.9645, 0.5528, 0.7162], ["Ta", 0.3354, 0.993, 0.8763], ["O", 0.8317, 0.3461, 0.6674], ["Sr", 0.3167, 0.3589, 0.6609], ["O", 0.6661, 0.8459, 0.9632], ["O", 0.7969, 0.7555, 0.676], ["O", 0.8375, 0.1814, 0.9626], ["O", 0.4291, 0.8663, 0.8786], ["O", 0.1855, 0.4749, 0.73], ["O", 0.1578, 0.8351, 0.6214], ["O", 0.6781, 0.6684, 0.808], ["O", 0.8554, 0.6779, 0.9627], ["O", 0.6765, 0.0692, 0.7642], ["Sr", 0.5981, 0.9784, 0.9307], ["O", 0.6331, 0.463, 0.6715], ["O", 0.6952, 0.417, 0.8953], ["O", 0.6638, 0.3392, 0.9642], ["O", 0.4699, 0.9126, 0.7173], ["O", 0.8744, 0.2617, 0.7294], ["O", 0.0344, 0.9956, 0.6227], ["O", 0.5125, 0.4566, 0.7501], ["O", 0.3276, 0.6624, 0.9661], ["O", 0.1184, 0.5296, 0.6707], ["O", 0.8655, 0.0155, 0.805], ["O", 0.4848, 0.9956, 0.6244], ["Sr", 0.6248, 0.7093, 0.7207], ["Ta", 0.3604, 0.2749, 0.7615], ["O", 0.9908, 0.5007, 0.6203], ["O", 0.3436, 0.5577, 0.8616], ["O", 0.3218, 0.645, 0.6216], ["Ta", 0.3035, 0.5289, 0.9365], ["Sr", 0.0133, 0.1774, 0.931], ["Sr", 0.1298, 0.8604, 0.9492], ["O", 0.6182, 0.2125, 0.7061], ["O", 0.1471, 0.3381, 0.6223], ["O", 0.3125, 0.3747, 0.9097], ["O", 0.5101, 0.1316, 0.8956], ["Sr", 0.3245, 0.0408, 0.7122], ["O", 0.455, 0.6803, 0.9139], ["O", 0.18, 0.3576, 0.964], ["O", 0.5047, 0.4987, 0.6221], ["Ta", 0.2994, 0.3353, 0.869], ["Ta", 0.0245, 0.42, 0.7079], ["Ta", 0.2229, 0.0125, 0.6463], ["O", 0.3004, 0.9683, 0.8373], ["O", 0.0005, 0.9953, 0.9627], ["O", 0.5095, 0.7584, 0.7737], ["O", 0.6778, 0.7455, 0.8786]]}, "structure_after_r2scan": {"lattice_angstrom": [[9.228, 5.328, 0.0], [-9.228, 5.328, 0.0], [0.0, 0.0, 46.674]], "sites_fractional": [["Si", 0.998, 0.5014, 0.585], ["Si", 0.1642, 0.8314, 0.5867], ["Si", 0.0045, 0.9957, 0.5875], ["Si", 0.1633, 0.3322, 0.5864], ["Si", 0.3297, 0.6611, 0.5883], ["Si", 0.3301, 0.1659, 0.5856], ["Si", 0.4962, 0.4954, 0.5865], ["Si", 0.6624, 0.8271, 0.588], ["Si", 0.4973, 0.9972, 0.5904], ["Si", 0.662, 0.3275, 0.5869], ["Si", 0.8272, 0.661, 0.5869], ["Si", 0.8332, 0.1665, 0.5872], ["C", 0.166, 0.6665, 0.5734], ["C", 0.3323, 0.9987, 0.5741], ["C", 0.1634, 0.1658, 0.5731], ["C", 0.3308, 0.4959, 0.5736], ["C", 0.4984, 0.8313, 0.5752], ["C", 0.4984, 0.3309, 0.5733], ["C", 0.6628, 0.6635, 0.5734], ["C", 0.8332, 0.9968, 0.5761], ["C", 0.6648, 0.1625, 0.5746], ["C", 0.8283, 0.4959, 0.5735], ["C", 0.9958, 0.8275, 0.5734], ["C", 0.9979, 0.3328, 0.5731], ["Si", 0.167, 0.6671, 0.5332], ["Si", 0.3336, 0.9995, 0.5336], ["Si", 0.1659, 0.1666, 0.533], ["Si", 0.3329, 0.4992, 0.5333], ["Si", 0.4997, 0.8331, 0.5342], ["Si", 0.4998, 0.333, 0.533], ["Si", 0.6657, 0.6663, 0.5332], ["Si", 0.8331, 0.9992, 0.534], ["Si", 0.666, 0.1654, 0.5337], ["Si", 0.8322, 0.4992, 0.5331], ["Si", 0.9991, 0.8321, 0.5332], ["Si", 0.9996, 0.3331, 0.5329], ["C", 0.1667, 0.5, 0.5198], ["C", 0.3333, 0.8333, 0.5198], ["C", 0.1667, 1.0, 0.5198], ["C", 0.3333, 0.3333, 0.5198], ["C", 0.5, 0.6667, 0.5198], ["C", 0.5, 0.1667, 0.5198], ["C", 0.6667, 0.5, 0.5198], ["C", 0.8333, 0.8333, 0.5198], ["C", 0.6667, 1.0, 0.5198], ["C", 0.8333, 0.3333, 0.5198], ["C", 0.0, 0.6667, 0.5198], ["C", 0.0, 0.1667, 0.5198], ["Si", 0.1667, 0.5, 0.4792], ["Si", 0.3333, 0.8333, 0.4792], ["Si", 0.1667, 1.0, 0.4792], ["Si", 0.3333, 0.3333, 0.4792], ["Si", 0.5, 0.6667, 0.4792], ["Si", 0.5, 0.1667, 0.4792], ["Si", 0.6667, 0.5, 0.4792], ["Si", 0.8333, 0.8333, 0.4792], ["Si", 0.6667, 1.0, 0.4792], ["Si", 0.8333, 0.3333, 0.4792], ["Si", 0.0, 0.6667, 0.4792], ["Si", 0.0, 0.1667, 0.4792], ["C", 0.1667, 0.6667, 0.4657], ["C", 0.3333, 0.0, 0.4657], ["C", 0.1667, 0.1667, 0.4657], ["C", 0.3333, 0.5, 0.4657], ["C", 0.5, 0.8333, 0.4657], ["C", 0.5, 0.3333, 0.4657], ["C", 0.6667, 0.6667, 0.4657], ["C", 0.8333, 0.0, 0.4657], ["C", 0.6667, 0.1667, 0.4657], ["C", 0.8333, 0.5, 0.4657], ["C", 0.0, 0.8333, 0.4657], ["C", 0.0, 0.3333, 0.4657], ["Si", 0.1667, 0.6667, 0.4253], ["Si", 0.3333, 0.0, 0.4253], ["Si", 0.1667, 0.1667, 0.4253], ["Si", 0.3333, 0.5, 0.4253], ["Si", 0.5, 0.8333, 0.4253], ["Si", 0.5, 0.3333, 0.4253], ["Si", 0.6667, 0.6667, 0.4253], ["Si", 0.8333, 0.0, 0.4253], ["Si", 0.6667, 0.1667, 0.4253], ["Si", 0.8333, 0.5, 0.4253], ["Si", 0.0, 0.8333, 0.4253], ["Si", 0.0, 0.3333, 0.4253], ["C", 1.0, 0.5, 0.4119], ["C", 0.1667, 0.8333, 0.4119], ["C", 0.0, 0.0, 0.4119], ["C", 0.1667, 0.3333, 0.4119], ["C", 0.3333, 0.6667, 0.4119], ["C", 0.3333, 0.1667, 0.4119], ["C", 0.5, 0.5, 0.4119], ["C", 0.6667, 0.8333, 0.4119], ["C", 0.5, 1.0, 0.4119], ["C", 0.6667, 0.3333, 0.4119], ["C", 0.8333, 0.6667, 0.4119], ["C", 0.8333, 0.1667, 0.4119], ["Si", 1.0, 0.5, 0.3714], ["Si", 0.1667, 0.8333, 0.3714], ["Si", 0.0, 0.0, 0.3714], ["Si", 0.1667, 0.3333, 0.3714], ["Si", 0.3333, 0.6667, 0.3714], ["Si", 0.3333, 0.1667, 0.3714], ["Si", 0.5, 0.5, 0.3714], ["Si", 0.6667, 0.8333, 0.3714], ["Si", 0.5, 1.0, 0.3714], ["Si", 0.6667, 0.3333, 0.3714], ["Si", 0.8333, 0.6667, 0.3714], ["Si", 0.8333, 0.1667, 0.3714], ["C", 0.1667, 0.6667, 0.3578], ["C", 0.3333, 0.0, 0.3578], ["C", 0.1667, 0.1667, 0.3578], ["C", 0.3333, 0.5, 0.3578], ["C", 0.5, 0.8333, 0.3578], ["C", 0.5, 0.3333, 0.3578], ["C", 0.6667, 0.6667, 0.3578], ["C", 0.8333, 0.0, 0.3578], ["C", 0.6667, 0.1667, 0.3578], ["C", 0.8333, 0.5, 0.3578], ["C", 0.0, 0.8333, 0.3578], ["C", 0.0, 0.3333, 0.3578], ["H", 0.1667, 0.6667, 0.3349], ["H", 0.3333, 0.0, 0.3349], ["H", 0.1667, 0.1667, 0.3349], ["H", 0.3333, 0.5, 0.3349], ["H", 0.5, 0.8333, 0.3349], ["H", 0.5, 0.3333, 0.3349], ["H", 0.6667, 0.6667, 0.3349], ["H", 0.8333, 0.0, 0.3349], ["H", 0.6667, 0.1667, 0.3349], ["H", 0.8333, 0.5, 0.3349], ["H", 0.0, 0.8333, 0.3349], ["H", 0.0, 0.3333, 0.3349], ["Si", 0.0072, 0.5113, 0.0003], ["Si", 0.1704, 0.835, 0.0121], ["Si", 0.0009, 0.0028, 0.998], ["Si", 0.1701, 0.3388, 0.0], ["Si", 0.3388, 0.6702, 0.0012], ["Si", 0.3268, 0.1633, 0.9985], ["Si", 0.4983, 0.5, 0.9984], ["Si", 0.6702, 0.8366, 0.9983], ["Si", 0.4972, 0.0002, 0.9988], ["Si", 0.6685, 0.3355, 0.9988], ["Si", 0.8394, 0.6661, 0.9983], ["Si", 0.8354, 0.1699, 0.998], ["C", 0.1739, 0.6701, 0.0158], ["C", 0.3352, 0.0038, 0.0147], ["C", 0.1654, 0.169, 0.0128], ["C", 0.3361, 0.5027, 0.0139], ["C", 0.5035, 0.8367, 0.0131], ["C", 0.498, 0.3324, 0.0117], ["C", 0.6695, 0.6669, 0.0114], ["C", 0.8358, 0.0027, 0.0124], ["C", 0.6668, 0.1672, 0.0122], ["C", 0.8353, 0.5012, 0.0135], ["C", 0.002, 0.8357, 0.0135], ["C", 0.0023, 0.3382, 0.0124], ["Si", 0.1679, 0.6658, 0.0558], ["Si", 0.3352, 0.0021, 0.0553], ["Si", 0.166, 0.1676, 0.0533], ["Si", 0.3344, 0.5003, 0.0539], ["Si", 0.5016, 0.8342, 0.0535], ["Si", 0.4992, 0.3335, 0.0529], ["Si", 0.6666, 0.6657, 0.0527], ["Si", 0.8339, 0.0012, 0.053], ["Si", 0.6672, 0.1665, 0.0529], ["Si", 0.8325, 0.4993, 0.0535], ["Si", 0.9986, 0.8337, 0.0548], ["Si", 0.9994, 0.3333, 0.0532], ["C", 0.1667, 0.5, 0.0673], ["C", 0.3333, 0.8333, 0.0673], ["C", 0.1667, 1.0, 0.0673], ["C", 0.3333, 0.3333, 0.0673], ["C", 0.5, 0.6667, 0.0673], ["C", 0.5, 0.1667, 0.0673], ["C", 0.6667, 0.5, 0.0673], ["C", 0.8333, 0.8333, 0.0673], ["C", 0.6667, 1.0, 0.0673], ["C", 0.8333, 0.3333, 0.0673], ["C", 0.0, 0.6667, 0.0673], ["C", 0.0, 0.1667, 0.0673], ["Si", 0.1667, 0.5, 0.1079], ["Si", 0.3333, 0.8333, 0.1079], ["Si", 0.1667, 1.0, 0.1079], ["Si", 0.3333, 0.3333, 0.1079], ["Si", 0.5, 0.6667, 0.1079], ["Si", 0.5, 0.1667, 0.1079], ["Si", 0.6667, 0.5, 0.1079], ["Si", 0.8333, 0.8333, 0.1079], ["Si", 0.6667, 1.0, 0.1079], ["Si", 0.8333, 0.3333, 0.1079], ["Si", 0.0, 0.6667, 0.1079], ["Si", 0.0, 0.1667, 0.1079], ["C", 0.1667, 0.6667, 0.1214], ["C", 0.3333, 0.0, 0.1214], ["C", 0.1667, 0.1667, 0.1214], ["C", 0.3333, 0.5, 0.1214], ["C", 0.5, 0.8333, 0.1214], ["C", 0.5, 0.3333, 0.1214], ["C", 0.6667, 0.6667, 0.1214], ["C", 0.8333, 0.0, 0.1214], ["C", 0.6667, 0.1667, 0.1214], ["C", 0.8333, 0.5, 0.1214], ["C", 0.0, 0.8333, 0.1214], ["C", 0.0, 0.3333, 0.1214], ["Si", 0.1667, 0.6667, 0.1618], ["Si", 0.3333, 0.0, 0.1618], ["Si", 0.1667, 0.1667, 0.1618], ["Si", 0.3333, 0.5, 0.1618], ["Si", 0.5, 0.8333, 0.1618], ["Si", 0.5, 0.3333, 0.1618], ["Si", 0.6667, 0.6667, 0.1618], ["Si", 0.8333, 0.0, 0.1618], ["Si", 0.6667, 0.1667, 0.1618], ["Si", 0.8333, 0.5, 0.1618], ["Si", 0.0, 0.8333, 0.1618], ["Si", 0.0, 0.3333, 0.1618], ["C", 1.0, 0.5, 0.1752], ["C", 0.1667, 0.8333, 0.1752], ["C", 0.0, 0.0, 0.1752], ["C", 0.1667, 0.3333, 0.1752], ["C", 0.3333, 0.6667, 0.1752], ["C", 0.3333, 0.1667, 0.1752], ["C", 0.5, 0.5, 0.1752], ["C", 0.6667, 0.8333, 0.1752], ["C", 0.5, 1.0, 0.1752], ["C", 0.6667, 0.3333, 0.1752], ["C", 0.8333, 0.6667, 0.1752], ["C", 0.8333, 0.1667, 0.1752], ["Si", 1.0, 0.5, 0.2158], ["Si", 0.1667, 0.8333, 0.2158], ["Si", 0.0, 0.0, 0.2158], ["Si", 0.1667, 0.3333, 0.2158], ["Si", 0.3333, 0.6667, 0.2158], ["Si", 0.3333, 0.1667, 0.2158], ["Si", 0.5, 0.5, 0.2158], ["Si", 0.6667, 0.8333, 0.2158], ["Si", 0.5, 1.0, 0.2158], ["Si", 0.6667, 0.3333, 0.2158], ["Si", 0.8333, 0.6667, 0.2158], ["Si", 0.8333, 0.1667, 0.2158], ["C", 0.1667, 0.6667, 0.2293], ["C", 0.3333, 0.0, 0.2293], ["C", 0.1667, 0.1667, 0.2293], ["C", 0.3333, 0.5, 0.2293], ["C", 0.5, 0.8333, 0.2293], ["C", 0.5, 0.3333, 0.2293], ["C", 0.6667, 0.6667, 0.2293], ["C", 0.8333, 0.0, 0.2293], ["C", 0.6667, 0.1667, 0.2293], ["C", 0.8333, 0.5, 0.2293], ["C", 0.0, 0.8333, 0.2293], ["C", 0.0, 0.3333, 0.2293], ["H", 0.1667, 0.6667, 0.2522], ["H", 0.3333, 0.0, 0.2522], ["H", 0.1667, 0.1667, 0.2522], ["H", 0.3333, 0.5, 0.2522], ["H", 0.5, 0.8333, 0.2522], ["H", 0.5, 0.3333, 0.2522], ["H", 0.6667, 0.6667, 0.2522], ["H", 0.8333, 0.0, 0.2522], ["H", 0.6667, 0.1667, 0.2522], ["H", 0.8333, 0.5, 0.2522], ["H", 0.0, 0.8333, 0.2522], ["H", 0.0, 0.3333, 0.2522], ["O", 0.2053, 0.5736, 0.8173], ["O", 0.1663, 0.257, 0.8492], ["Sr", 0.7736, 0.5802, 0.8501], ["Sr", 0.7489, 0.3665, 0.7542], ["O", 0.0375, 0.7236, 0.8327], ["Sr", 0.1549, 0.0507, 0.8206], ["O", 0.4808, 0.4981, 0.9626], ["O", 0.8283, 0.18, 0.9014], ["O", 0.9275, 0.4721, 0.791], ["O", 0.9355, 0.4074, 0.86], ["O", 0.7478, 0.9635, 0.7057], ["Ta", 0.0897, 0.6439, 0.8027], ["O", 0.8627, 0.8649, 0.7542], ["O", 0.8528, 0.1836, 0.6229], ["Ta", 0.0002, 0.3573, 0.6443], ["O", 0.0406, 0.559, 0.9675], ["O", 0.6648, 0.809, 0.6244], ["O", 0.3186, 0.1708, 0.6204], ["O", 0.8077, 0.6478, 0.6219], ["O", 0.207, 0.7789, 0.7753], ["Ta", 0.6554, 0.0587, 0.7225], ["Sr", 0.534, 0.9731, 0.8091], ["O", 0.7017, 0.1668, 0.8394], ["Sr", 0.3485, 0.6964, 0.748], ["Sr", 0.6907, 0.6707, 0.9344], ["O", 0.5833, 0.7883, 0.8339], ["O", 0.2614, 0.2351, 0.7204], ["O", 0.4938, 0.4023, 0.8454], ["Sr", 0.0014, 0.0979, 0.7216], ["O", 0.1552, 0.483, 0.9166], ["Sr", 0.8812, 0.4015, 0.9364], ["O", 0.3034, 0.1314, 0.9645], ["O", 0.0245, 0.2617, 0.6778], ["O", 0.4677, 0.9925, 0.9649], ["O", 0.6484, 0.3158, 0.6223], ["Sr", 0.8686, 0.0027, 0.6559], ["Ta", 0.7677, 0.8414, 0.7889], ["O", 0.1132, 0.0593, 0.6745], ["O", 0.2095, 0.8566, 0.8977], ["O", 0.4827, 0.2558, 0.7565], ["Ta", 0.6207, 0.2845, 0.6619], ["O", 0.244, 0.2732, 0.7862], ["Sr", 0.9734, 0.6564, 0.6611], ["Sr", 0.9752, 0.2803, 0.8195], ["O", 0.4108, 0.1669, 0.6671], ["O", 0.2185, 0.8798, 0.6746], ["Sr", 0.3927, 0.7989, 0.6591], ["O", 0.5075, 0.629, 0.6746], ["Sr", 0.1685, 0.6137, 0.8725], ["Ta", 0.7557, 0.2602, 0.8752], ["Ta", 0.5315, 0.7304, 0.8721], ["O", 0.316, 0.1489, 0.8799], ["Ta", 0.6478, 0.6462, 0.6477], ["Sr", 0.4833, 0.2643, 0.9315], ["Sr", 0.4417, 0.5524, 0.8092], ["O", 0.9232, 0.5263, 0.7164], ["Ta", 0.3676, 0.9927, 0.8764], ["O", 0.8279, 0.3401, 0.6663], ["Sr", 0.3159, 0.3555, 0.6625], ["O", 0.6706, 0.8388, 0.9638], ["O", 0.8043, 0.7552, 0.6732], ["O", 0.842, 0.1763, 0.9629], ["O", 0.4505, 0.857, 0.8761], ["O", 0.1611, 0.4674, 0.7312], ["O", 0.1596, 0.8381, 0.622], ["O", 0.7308, 0.665, 0.8036], ["O", 0.8681, 0.6806, 0.964], ["O", 0.6478, 0.0944, 0.7611], ["Sr", 0.6176, 0.9786, 0.9321], ["O", 0.6344, 0.4589, 0.6704], ["O", 0.7252, 0.4072, 0.8926], ["O", 0.6742, 0.3446, 0.9641], ["O", 0.4644, 0.8992, 0.7164], ["O", 0.8689, 0.239, 0.726], ["O", 0.0306, 0.9931, 0.6222], ["O", 0.4708, 0.5326, 0.7512], ["O", 0.3324, 0.6601, 0.966], ["O", 0.1101, 0.5258, 0.6715], ["O", 0.902, 0.0093, 0.8092], ["O", 0.4957, 0.9988, 0.625], ["Sr", 0.6747, 0.7091, 0.7182], ["Ta", 0.3604, 0.3292, 0.7534], ["O", 0.9925, 0.501, 0.6204], ["O", 0.3708, 0.5475, 0.8633], ["O", 0.3202, 0.6441, 0.622], ["Ta", 0.3181, 0.5235, 0.938], ["Sr", 0.0276, 0.1744, 0.9318], ["Sr", 0.1376, 0.8585, 0.9492], ["O", 0.6127, 0.1871, 0.7014], ["O", 0.1462, 0.334, 0.6224], ["O", 0.3441, 0.3797, 0.9106], ["O", 0.5458, 0.1209, 0.8954], ["Sr", 0.3391, 0.0472, 0.7132], ["O", 0.4691, 0.6806, 0.9153], ["O", 0.1856, 0.3552, 0.9646], ["O", 0.5003, 0.4948, 0.622], ["Ta", 0.3371, 0.3368, 0.8698], ["Ta", 0.0081, 0.4178, 0.7069], ["Ta", 0.209, 0.0104, 0.6472], ["O", 0.3407, 0.9828, 0.837], ["O", 0.0044, 0.9911, 0.9634], ["O", 0.5835, 0.8091, 0.7768], ["O", 0.7012, 0.7294, 0.8824]]}, "definitions": "The barrier for holes is the channel's valence edge less the insulator's, and that for electrons is the insulator's conduction edge less the channel's. By our own rule, the glass's valence edge passes over one filled level for every 20 anions, which in oxides usually puts it 0.2 to 0.7 eV under the highest, and with nitrogen can put it further. Its conduction edge passes over up to as many empty levels that are spread over fewer than ten atoms.", "run_times": ["r²SCAN and HSE06 on the channel's crystal (8 atoms): 8 s on 16 vCPUs (Intel Xeon).", "melt, quench and vibrations of the glass with PET-MAD, 6 runs (104 atoms): 2,223 to 2,954 s each on 4 vCPUs (AMD EPYC).", "r²SCAN relaxation of the glass in the DFT code, 6 runs (104 atoms): 167 to 684 s each on 16 vCPUs (AMD EPYC).", "levels of the glass in the DFT code, once with HSE06 and twice with dielectric-dependent PBE0, 6 runs (104 atoms): 292 to 450 s each on 16 vCPUs (AMD EPYC).", "melt and quench of the insulator on the channel with PET-MAD, 10 runs (271 atoms): 1,277 to 4,691 s each on 16 vCPUs (AMD EPYC).", "r²SCAN relaxation of the stack in the DFT code, 10 runs (367 atoms): 240 to 507 s each on 16 vCPUs (AMD EPYC)."]}